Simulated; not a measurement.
{"formula": "MgBr2", "space_group": "P-3m1", "property": "relaxed structure and ground state", "method": {"name": "r²SCAN", "program": "dft", "in_general": "The crystal is relaxed with density functional theory in a plane-wave PAW code, using r²SCAN, a meta-GGA functional, with spin. DFT starts from a learned potential's guess (PET-MAD or PET-OMat) where that lies near the starting structure, and from the starting structure too where the guess goes far. A few collinear magnetic orders are tried wherever a moment survives, and the relaxation keeps the starting symmetry unless such an order lowers it. All this is at 0 K, for perfectly ordered crystals, without zero-point energy, spin–orbit coupling, a Hubbard U or long-range dispersion forces."}, "structure": {"cell": {"a": 3.852, "c": 6.532}, "sites": [["Mg", "1a", 0, 0, 0], ["Br", "2d", "1/3", "2/3", 0.2291]], "relaxed_in": "r²SCAN", "starting_structure": "a calculated one from the Materials Project", "before_relaxation": {"space_group": "P-3m1", "cell": {"a": 3.857, "c": 6.402}, "sites": [["Mg", "1a", 0, 0, 0], ["Br", "2d", "1/3", "2/3", 0.2335]]}}, "values": {"volume_Å3_per_atom": 27.98, "density_g_per_cm3": 3.64, "formation_energy_eV_per_atom": -1.716, "cohesive_energy_eV_per_atom": 3.17, "band_gap_eV": 5.27, "least_direct_gap_eV": 5.27, "magnetic_order": "none"}, "measured": ["Measured at an unlisted temperature: a = 3.810 Å and c = 6.260 Å (Wyckoff, Crystal Structures, volume 1, 1963; COD 9009107). The relaxed volume is 6.7% larger. Only the cell is compared, since that entry's coordinates are uncertain."], "notes_on_the_results": {"notes": ["Relaxed MgBr₂: space group P-3m1, 3 atoms in the primitive cell, 27.98 Å³ per atom, 3.64 g/cm³", "Neighbours: Mg has 6 Br at 2.68 Å [MgBr₆ octahedron]. Br has 3 Mg at 2.68 Å. The shortest Mg–Mg distance is 3.85 Å.", "The strongest bonds, judged by their lengths, form layers, and the shortest contact between those is Br–Br at 4.18 Å.", "Formation energy: −1.716 eV per atom, from hcp Mg (space group P6_3/mmc) and solid Br₂ (space group Cmce).", "Magnetism: no moments survive from a start with parallel spins.", "Band gap (r²SCAN): 5.27 eV, direct, at Γ. The valence bands are as high at a point near k = (0.05, 0.01, 0), to within 0.01 eV. Here k is in the reciprocal axes of the conventional cell."]}, "run_times": {"this_calculation": ["r²SCAN single point (3 atoms, 144 k-points, spin-polarised): 3 s on 4 vCPUs (AMD EPYC).", "r²SCAN relaxation, 2 runs (3 atoms): 4 s (144 k-points, 6 steps) and 5 s (576 k-points, 3 steps) on 4 vCPUs (AMD EPYC).", "r²SCAN single point with band energies, 4 runs (3 atoms, 144 k-points): from 2 s (bands at 21 k-points) to 4 s (bands at 99 k-points) on 4 vCPUs (AMD EPYC), summing to 12 s.", "Together these used 96 vCPU-seconds."]}}